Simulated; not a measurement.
{"formula": "Rb6BrF5", "space_group": "C2/m", "property": "relaxed structure and formation energy", "method": {"name": "r²SCAN+rVV10", "program": "dft"}, "notes": ["A learned potential took the relaxation's first steps, and DFT finished it. No distortion of lower symmetry was looked for, except any that an order of spins or orbitals brings, so the crystal may be unstable against one.", "The hull is built from a list of measured and predicted phases of these elements, in the same method. Most of those were relaxed by a learned potential and then loosely by DFT, which in a few left the potential's cell as it was.", "A label such as Rb1 counts that element's sites, in the structure's order.", "The formation energy is relative to bcc Rb, solid Br₂ and F₂ molecules.", "Our list of phases has no other structure of this formula, so none was compared.", "The gap of a halide in r²SCAN+rVV10 is typically 25 to 35% too narrow, by our tests."], "values": {"formation_energy_eV_per_atom": -2.705, "energy_above_hull_meV_per_atom": 56, "cohesive_energy_eV_per_atom": 3.61, "band_gap_eV": 5.45, "gap_is_direct": true, "least_direct_gap_eV": 5.45, "density_g_per_cm3": 3.85, "volume_Å3_per_atom": 24.73, "magnetic_order": "none", "dimensions_of_bonding": 3, "is_polar": false, "nearest_neighbours_Å": {"Rb–F": 2.65, "Rb–Br": 3.19}, "neighbours": {"Rb1": "5 F (1 at 2.65, 2 at 2.84 and 2 at 2.95 Å) and 1 Br at 3.22 Å [RbF₅Br octahedron, uneven bonds, angles 84 to 96°]", "Rb2": "5 F at 2.69 to 3.07 Å and 1 Br at 3.19 Å [RbF₅Br octahedron, uneven bonds, angles 81 to 97°]", "Br": "6 Rb (4 at 3.19 and 2 at 3.22 Å)", "F1": "6 Rb (2 at 2.65 and 4 at 2.98 Å, the nearest two 180° apart)", "F2": "6 Rb (2 at 2.83, 2 at 2.84 and 2 at 2.95 Å)", "F3": "6 Rb (2 at 2.69, 2 at 2.84 and 2 at 3.07 Å)"}, "shortest_distances_of_other_pairs_Å": {"Rb–Rb": 3.79}, "lowest_mixture_of_other_formulas": [{"formula": "RbF", "space_group": "Fm-3m", "share_of_atoms": 0.833, "formation_energy_eV_per_atom": -2.916, "structure_is_from": "the Materials Project"}, {"formula": "RbBr", "space_group": "Pm-3m", "share_of_atoms": 0.167, "formation_energy_eV_per_atom": -1.985, "structure_is_from": "the Materials Project"}], "energy_above_that_mixture_meV_per_atom": 56}, "structure": {"cell": {"a": 7.187, "b": 12.334, "c": 7.127, "beta": 110.05}, "sites": [["Rb", "4i", 0.2717, 0, 0.7232], ["Rb", "8j", 0.2206, 0.3138, 0.7403], ["Br", "2a", 0, 0, 0], ["F", "2d", 0, 0.5, 0.5], ["F", "4g", 0, 0.3306, 0], ["F", "4h", 0, 0.159, 0.5]], "relaxed_in": "r²SCAN+rVV10", "before_relaxation": {"source": "a calculated one from the Alexandria database", "space_group": "C2/m", "cell": {"a": 7.369, "b": 12.716, "c": 7.305, "beta": 109.92}, "sites": [["Rb", "4i", 0.2678, 0, 0.7208], ["Rb", "8j", 0.2232, 0.3151, 0.7445], ["Br", "2a", 0, 0, 0], ["F", "2d", 0, 0.5, 0.5], ["F", "4g", 0, 0.3303, 0], ["F", "4h", 0, 0.1638, 0.5]]}}, "notes_on_the_results": {"notes": ["The RbBr in the mixture lies 3 meV per atom below its usual form, which is in space group Fm-3m (COD 9009737).", "The relaxed crystal is itself among the listed phases, one from Alexandria.", "No moments survive from a start with parallel spins.", "The band gap is direct, at Γ."], "on_the_method": {"known_error": "On compounds with a large volume per atom in our tests, it missed measured formation enthalpies by 0.06 eV per atom and volumes by 1.7% on average. Its competing phases and elements may have used any of our builds. Put on one zero, their energies agreed within 0.13 meV per atom in nine of ten, but about one magnetic run in fifty ended in another state."}}, "run_times": {"relaxation_and_ground_state": ["The learned potential PET-MAD, first guess at the structure, which DFT may not use (12 atoms): 11 s on 4 vCPUs (AMD EPYC).", "r²SCAN+rVV10 single point (12 atoms, 36 k-points, spin-polarised): 26 s on 4 vCPUs (Intel Xeon).", "r²SCAN+rVV10 single point (12 atoms, 135 k-points): 6 s on 16 vCPUs (Intel Xeon).", "r²SCAN+rVV10 relaxation (12 atoms, 36 k-points, 5 steps): 11 s on 16 vCPUs (Intel Xeon).", "r²SCAN+rVV10 single point with band energies, 2 runs (12 atoms, 36 k-points): 7 s (bands at 39 k-points) and 9 s (bands at 83 k-points) on 16 vCPUs (Intel Xeon).", "Together these used 11 vCPU-minutes."]}}